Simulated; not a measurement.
{"series": "Core levels after a step on amorphous SiO₂ with 4.1 OH per nm²: first a precursor of Si binds at O–H and loses Cl as HCl; then the grafted group loses Cl as HCl to another O–H; and in this step the grafted group loses Cl as HCl to another O–H", "what_changes": "the rest of the precursor", "about": "These values are gathered from the members' own records, and the series may have further members that aren't given here. A pair of members is compared in the methods that have both. The methods disagree on it if two put it in opposite orders, each by more than any stated margin, and it's otherwise too close to tell if one is within that margin. Signs are counted likewise. A percentage is null where the mean size is within the margin. Agreement between methods doesn't show that they're right.", "quantities": [{"quantity": "Si 2p3/2 binding energy from the clean face's vacuum level, in eV", "methods_and_checks": ["Plane-wave PAW DFT in VASP 6.6.1, as the difference of total energies with and without a core hole, corrected on a surface for the hole's periodic images. Each functional takes the same structure, which r²SCAN+rVV10 in our DFT code relaxed, mostly from a learned potential's proposal. Each element's binding energies are tied to one measured line, so the functionals' agreement on their size shows little, and it's their changes between members that test them. The runs have a frozen core, and on our test molecules r²SCAN's 2p shifts of Al, Si, P and S were on average 6 to 7% larger than all-electron PySCF's, by up to 0.6 eV, and some metals' were off by as large a share or more. A small shift whose initial- and final-state parts nearly cancel can be off by a larger one. A member with unlike atoms of an element gives the sort that its note names. Unless the quantity names an element, that atom can be of another element from one member to the next, as the one that binds comes first. Outside metals each face has its own zero, its vacuum level, so a change of binding energy between faces includes that of their potentials, and spectra wouldn't show it as it stands. Members can differ in their site and coverage, and their own records have the known errors."], "members": [{"member": "SiCl₄", "note": "2p3/2 of Si in ClSi, bonded to Cl, and to 3 O of the surface; its sort is unchecked against measurements", "r²SCAN": 109.19, "HSE06": 109.26, "PBEsol": 108.93}, {"member": "SiHCl₃", "note": "2p3/2 of Si in SiH, bonded to H, and to 3 O of the surface; its sort is unchecked against measurements", "r²SCAN": 108.73, "HSE06": 108.78, "PBEsol": 108.52}, {"member": "Si₂Cl₆", "note": "2p3/2 of Si in Cl3Si2, bonded to Si, and to 3 O of the surface; its sort is unchecked against measurements", "r²SCAN": 108.75, "HSE06": 108.87, "PBEsol": 108.56}], "agreement": {"margin": 0.1, "all methods": {"on_each_member's_sign": {"agree": 3, "disagree": 0}, "on_each_pair's_order": {"agree": 2, "disagree": 0, "too_close_to_tell": 1}}, "HSE06 against r²SCAN": {"on_each_member's_sign": {"agree": 3, "disagree": 0}, "on_each_pair's_order": {"agree": 2, "disagree": 0, "too_close_to_tell": 1}, "mean_difference": 0.08, "mean_absolute_difference_as_percent_of_the_mean_size": 0.1, "mean_absolute_difference_in_changes_between_members_as_percent_of_their_mean_size": 15.2}, "PBEsol against r²SCAN": {"on_each_member's_sign": {"agree": 3, "disagree": 0}, "on_each_pair's_order": {"agree": 2, "disagree": 0, "too_close_to_tell": 1}, "mean_difference": -0.22, "mean_absolute_difference_as_percent_of_the_mean_size": 0.2, "mean_absolute_difference_in_changes_between_members_as_percent_of_their_mean_size": 15.2}}}, {"quantity": "Cl 2p3/2 binding energy from the clean face's vacuum level, in eV", "methods_and_checks": ["Plane-wave PAW DFT in VASP 6.6.1, as the difference of total energies with and without a core hole, corrected on a surface for the hole's periodic images. Each functional takes the same structure, which r²SCAN+rVV10 in our DFT code relaxed, mostly from a learned potential's proposal. Each element's binding energies are tied to one measured line, so the functionals' agreement on their size shows little, and it's their changes between members that test them. The runs have a frozen core, and on our test molecules r²SCAN's 2p shifts of Al, Si, P and S were on average 6 to 7% larger than all-electron PySCF's, by up to 0.6 eV, and some metals' were off by as large a share or more. A small shift whose initial- and final-state parts nearly cancel can be off by a larger one. A member with unlike atoms of an element gives the sort that its note names. Unless the quantity names an element, that atom can be of another element from one member to the next, as the one that binds comes first. Outside metals each face has its own zero, its vacuum level, so a change of binding energy between faces includes that of their potentials, and spectra wouldn't show it as it stands. Members can differ in their site and coverage, and their own records have the known errors."], "members": [{"member": "SiCl₄", "note": "2p3/2 of Cl in ClSi, bonded to Si; its sort is unchecked against measurements", "r²SCAN": 205.78, "HSE06": 205.8, "PBEsol": 205.73}, {"member": "Si₂Cl₆", "note": "2p3/2 of Cl in Cl3Si2, bonded to Si; its sort is unchecked against measurements", "r²SCAN": 205.89, "HSE06": 205.91, "PBEsol": 205.82}], "agreement": {"margin": 0.1, "all methods": {"on_each_member's_sign": {"agree": 2, "disagree": 0}, "on_each_pair's_order": {"agree": 0, "disagree": 0, "too_close_to_tell": 1}}, "HSE06 against r²SCAN": {"on_each_member's_sign": {"agree": 2, "disagree": 0}, "on_each_pair's_order": {"agree": 1, "disagree": 0}, "mean_difference": 0.02, "mean_absolute_difference_as_percent_of_the_mean_size": 0.0, "mean_absolute_difference_in_changes_between_members_as_percent_of_their_mean_size": 0.0}, "PBEsol against r²SCAN": {"on_each_member's_sign": {"agree": 2, "disagree": 0}, "on_each_pair's_order": {"agree": 0, "disagree": 0, "too_close_to_tell": 1}, "mean_difference": -0.06, "mean_absolute_difference_as_percent_of_the_mean_size": 0.0, "mean_absolute_difference_in_changes_between_members_as_percent_of_their_mean_size": 18.2}}}, {"quantity": "shift from the substrate's own line, of a surface atom that the species has changed, in eV", "methods_and_checks": ["Plane-wave PAW DFT in VASP 6.6.1, as the difference of total energies with and without a core hole, corrected on a surface for the hole's periodic images. Each functional takes the same structure, which r²SCAN+rVV10 in our DFT code relaxed, mostly from a learned potential's proposal. Each element's binding energies are tied to one measured line, so the functionals' agreement on their size shows little, and it's their changes between members that test them. The runs have a frozen core, and on our test molecules r²SCAN's 2p shifts of Al, Si, P and S were on average 6 to 7% larger than all-electron PySCF's, by up to 0.6 eV, and some metals' were off by as large a share or more. A small shift whose initial- and final-state parts nearly cancel can be off by a larger one. A member with unlike atoms of an element gives the sort that its note names. Unless the quantity names an element, that atom can be of another element from one member to the next, as the one that binds comes first. Outside metals each face has its own zero, its vacuum level, so a change of binding energy between faces includes that of their potentials, and spectra wouldn't show it as it stands. Members can differ in their site and coverage, and their own records have the known errors."], "members": [{"member": "SiCl₄", "note": "1s of surface O bonded to Si, and to Si of the species; its sort is unchecked against measurements", "r²SCAN": 0.07, "HSE06": 0.11, "PBEsol": 0.1}, {"member": "SiHCl₃", "note": "1s of surface O bonded to Si, and to Si of the species; its sort is unchecked against measurements", "r²SCAN": 0.12, "HSE06": 0.14, "PBEsol": 0.14}, {"member": "Si₂Cl₆", "note": "1s of surface O bonded to Si, and to Si of the species; its sort is unchecked against measurements", "r²SCAN": 0.05, "HSE06": 0.07, "PBEsol": 0.05}], "agreement": {"margin": 0.1, "all methods": {"on_each_member's_sign": {"agree": 1, "disagree": 0, "too_close_to_tell": 2}, "on_each_pair's_order": {"agree": 0, "disagree": 0, "too_close_to_tell": 3}}, "HSE06 against r²SCAN": {"on_each_member's_sign": {"agree": 1, "disagree": 0, "too_close_to_tell": 2}, "on_each_pair's_order": {"agree": 0, "disagree": 0, "too_close_to_tell": 3}, "mean_difference": 0.0267, "mean_absolute_difference_as_percent_of_the_mean_size": null, "mean_absolute_difference_in_changes_between_members_as_percent_of_their_mean_size": null}, "PBEsol against r²SCAN": {"on_each_member's_sign": {"agree": 1, "disagree": 0, "too_close_to_tell": 2}, "on_each_pair's_order": {"agree": 0, "disagree": 0, "too_close_to_tell": 3}, "mean_difference": 0.0167, "mean_absolute_difference_as_percent_of_the_mean_size": null, "mean_absolute_difference_in_changes_between_members_as_percent_of_their_mean_size": null}}}]}